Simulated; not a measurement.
{"formula": "TlPbUCl6", "space_group": "P-31c", "property": "orbital make-up of the electronic states", "method": {"name": "r²SCAN+U (U = 1 eV on uranium), with Löwdin's projections of the states", "program": "dft", "known_error": "We haven't tested it with a U on an f shell, and without a U another choice of orbitals often changes a share by 10 to 60% of itself, and typically moves a centre by 0.1 eV, or by 0.3 for an early metal's d and 0.7 for a metal's p."}, "notes": ["The DFT code projects the states on free atoms' orbitals, made orthogonal by Löwdin's method, and our own script averages over energy, so counts and shares are approximate.", "A shell's centre is the mean energy of the middle 80% of its filled states, over all its element's atoms, and its marks are the means around their 10% and 90% points. Its count includes its share of the bonds, so a formally empty shell has one too.", "Energies are from the valence-band top, and states are counted down to −12 eV, or −17 for Tl 6s, Tl 6p, Pb 6s, Pb 6p, U 6d and Cl 3p. A shell may have gaps between its marks, so its centre is a mean and needn't be a level. Weight in a distant band can pull a mark far out, and the centre too.", "The U lowers the filled states of the shell that it acts on and raises the empty ones, so these figures depend on its size.", "In reality the 5f states of U are much changed by spin–orbit coupling and by correlation, which are left out, so their figures are only a rough guide.", "The shares of the highest filled and the lowest empty state are means over any states that are degenerate with them. Those within 0.3 eV can differ, since a flatter band nearby can outweigh that state.", "The rest of the states lies in shells that aren't named, such as most elements' outer s, or in no orbital, as between the atoms. Most metals' empty p shells aren't projected on, so their neighbours' counts and shares take in part of that weight.", "The d shell of U is wide enough to take in part of the neighbours' states, so its weight in the filled states can be too high.", "These states are calculated without spin–orbit coupling, which would split Pb 6p and Tl 6p.", "The remaining notes are on the crystal's structure and ground state.", "The ground state's moments on uranium are the spins alone, without the orbital moments that spin–orbit coupling brings. The real moments on uranium, and their order, may be quite different, or they may vanish.", "In our tests on UO₂, CeO₂ and CeF₃, the gap in r²SCAN+U was about 1 to 3 eV too narrow (against the measured gaps in Chen and Kaltsoyannis, J. Phys. Chem. C 126, 11426, 2022; Lukens et al., Chemical Science, 2023; and Itoh et al., Journal of Luminescence, 2009).", "With spin–orbit coupling a gap in r²SCAN+U is usually too narrow, so it needn't be nearer the real one than the gap without.", "r²SCAN+U can choose the wrong magnetic order, or give one to a crystal that really has none."], "caution": "The crystal's structure or ground state is in some doubt; see the notes after the results.", "structure": {"cell": {"a": 7.464, "c": 13.159}, "sites": [["Tl", "2b", 0, 0, 0], ["Pb", "2c", "1/3", "2/3", 0.25], ["U", "2d", "2/3", "1/3", 0.25], ["Cl", "12i", 0.0125, 0.3707, 0.6324]], "relaxed_in": "r²SCAN+U (U = 1 eV on uranium)", "starting_structure": "a calculated one from the Alexandria database"}, "values": {"filled_shells": {"Tl 6s": {"electrons_per_atom": 2.0, "centre_eV": -5.22, "lower_mark_eV": -6.3, "upper_mark_eV": -2.8}, "Tl 6p": {"electrons_per_atom": 0.6, "centre_eV": null, "lower_mark_eV": null, "upper_mark_eV": -3.7}, "Pb 6s": {"electrons_per_atom": 2.0, "centre_eV": -8.14, "lower_mark_eV": -9.4, "upper_mark_eV": -2.8}, "Pb 6p": {"electrons_per_atom": 1.2, "centre_eV": null, "lower_mark_eV": null, "upper_mark_eV": -4.2}, "U 6d": {"electrons_per_atom": 1.6, "centre_eV": null, "lower_mark_eV": null, "upper_mark_eV": -3.6}, "U 5f": {"electrons_per_atom": 3.2, "centre_eV": -0.12, "lower_mark_eV": -2.1, "upper_mark_eV": 0.0}, "Cl 3p": {"electrons_per_atom": 5.4, "centre_eV": -4.1, "lower_mark_eV": -5.2, "upper_mark_eV": -3.2}}, "shares_within_0.3_eV_of_the_valence_band_top_percent": {"U 5f": 96, "Cl 3p": 3}, "shares_within_0.3_eV_of_the_conduction_band_bottom_percent": {"Pb 6p": 45, "Tl 6p": 22, "U 5f": 9, "Cl 3p": 8, "U 6d": 5, "the rest": 10}, "shares_of_the_highest_filled_state_percent": {"U 5f": 92, "Cl 3p": 7, "Tl 6s": 1, "the rest": 1}, "shares_of_the_lowest_empty_state_percent": {"Pb 6p": 49, "Tl 6p": 25, "Cl 3p": 9, "U 5f": 8, "the rest": 9}, "other_spins_edge_below_the_valence_band_top_eV": 2.33, "other_spins_edge_above_the_conduction_band_bottom_eV": 0.04, "top_and_bottom_have_opposite_spins": false}, "ground_state": {"method": "r²SCAN+U", "program": "dft", "energy_above_hull_meV_per_atom": 54, "magnetic_order": "ferromagnetic", "kind_of_order_is_decided_in_this_method": false}, "notes_on_the_results": {"notes": ["Part of Tl 6p lies far down, among the s bands, which pull its lower mark down to −16.2 eV, and can pull its centre too, which comes out at −6.45 eV, so neither is given as a value.", "Part of Pb 6p lies far down, among the s bands, which pull its lower mark down to −16.1 eV, and can pull its centre too, which comes out at −6.15 eV, so neither is given as a value.", "Part of U 6d lies far down, among the s bands, which pull its lower mark down to −16.3 eV, and can pull its centre too, which comes out at −6.62 eV, so neither is given as a value.", "The remaining notes are on the crystal's structure and ground state.", "The magnetic order is undecided, since the lowest states are too close to rank with confidence. The spins lie 7.5 Å or more apart and hardly couple, so they would be paramagnetic at all but the lowest temperatures.", "The gap depends on the order: in r²SCAN+U and on the same k-points, another state, with opposed spins and no net moment, has a gap that is 0.05 eV wider.", "The electrons with a U may settle in several states, and this is the lowest that a search found in this cell."]}, "run_times": {"this_property": ["r²SCAN+U single point with density of states (18 atoms, 48 k-points, 405-point k-mesh for the density of states, spin-polarised): 2.0 min on 16 vCPUs (Intel Xeon)."]}}